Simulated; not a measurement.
{"formula": "Sr2Ti2SbAsOF2", "space_group": "I4mm", "property": "electric field gradients and quadrupole couplings", "method": {"name": "r²SCAN", "program": "dft", "known_error": "In our tests on 74 crystals, none a known magnet or with a U, 83 quadrupole couplings lay typically 10% from the measured ones, but small ones can be far off, and in four salts with nearly degenerate d orbitals Fe's Mössbauer splittings were mostly 1.6 to 3 times too large."}, "notes": ["The gradients are for atoms at rest. Vzz is the tensor's principal value of largest size. A coupling is the size of eQVzz/h, for the isotope's tabulated quadrupole moment Q (Stone, IAEA, INDC(NDS)-0833, 2021). A site's number counts its element's sites in the structure's order.", "Spin–orbit coupling is left out, which can move the gradients at and beside Sb. In our tests it moved some heavy elements' by next to nothing, and Bi's in Bi₂Se₃ by over half.", "The remaining notes are on the crystal's structure and ground state.", "r²SCAN can choose the wrong magnetic order, or give one to a crystal that really has none."], "caution": "The crystal's structure or ground state is in some doubt; see the notes after the results.", "structure": {"cell": {"a": 4.087, "c": 20.195}, "sites": [["Sr", "2a", 0, 0, 0], ["Sr", "2a", 0, 0, 0.3612], ["Ti", "4b", 0, 0.5, 0.1655], ["Sb", "2a", 0, 0, 0.766], ["As", "2a", 0, 0, 0.5784], ["O", "2a", 0, 0, 0.1615], ["F", "4b", 0, 0.5, 0.4287]], "relaxed_in": "r²SCAN", "starting_structure": "a calculated one from the Open Quantum Materials Database"}, "values": {"sites": {"Sr1": {"Vzz_1e21_V_per_m2": 1.27, "asymmetry": 0.1, "isotope": "87Sr", "quadrupole_coupling_size_MHz": 9.35, "highest_NQR_line_MHz": 1.56}, "Sr2": {"Vzz_1e21_V_per_m2": 1.26, "asymmetry": 0.11, "isotope": "87Sr", "quadrupole_coupling_size_MHz": 9.31, "highest_NQR_line_MHz": 1.55}, "Ti": {"Vzz_1e21_V_per_m2": 6.17, "asymmetry": 0.09, "isotope": "49Ti", "quadrupole_coupling_size_MHz": 36.8, "highest_NQR_line_MHz": 7.88}, "Sb": {"Vzz_1e21_V_per_m2": -9.72, "asymmetry": 0.01, "isotope": "121Sb", "quadrupole_coupling_size_MHz": 128, "highest_NQR_line_MHz": 38.3}, "As": {"Vzz_1e21_V_per_m2": -2.58, "asymmetry": 0.0, "Vzz_axis": "along c", "isotope": "75As", "quadrupole_coupling_size_MHz": 19.4, "highest_NQR_line_MHz": 9.68}, "O": {"Vzz_1e21_V_per_m2": -1.2, "asymmetry": 0.09, "isotope": "17O", "quadrupole_coupling_size_MHz": 0.741, "highest_NQR_line_MHz": 0.222}, "F": {"Vzz_1e21_V_per_m2": 0.81, "asymmetry": 0.24}}}, "ground_state": {"method": "r²SCAN", "program": "dft", "energy_above_hull_meV_per_atom": 0, "magnetic_order": "antiferromagnetic"}, "notes_on_the_results": {"notes": ["By Löwdin's projections, As's p orbital along the axis of Vzz holds 1.36 electrons, and the two across it 1.34 each on average. These counts move charge from anions to cations, so they compare only between sites with like neighbours, and to about 0.03 electron. In our tests an imbalance of under 0.2 electron followed the gradient poorly.", "The gradients are those of the magnetic state, whose order, uneven filling of the orbitals or slight distortion can give a site a gradient or an asymmetry that the structure's symmetry forbids. Where it makes a site's atoms differ, the largest is given. Vzz runs from −2.58 to −1.46 at As, from +1.22 to +1.26 at Sr2 and from −9.72 to −8.42 at Sb. An NQR line leaves out the hyperfine field of that order, which would split it.", "The remaining notes are on the crystal's structure and ground state.", "In its magnetic order, a distortion shifts atoms by up to 0.03 Å, which is averaged out in the structure that is given.", "The ground state's band edges weren't searched for again with spin–orbit coupling, so its gap with that may be too wide.", "Without a U, the gap in r²SCAN of a compound with moments on an open d shell can be several times too narrow."]}, "run_times": {"this_property": ["r²SCAN single point with electric field gradients (36 atoms, 98 k-points, spin-polarised): 2.5 min on 16 vCPUs (AMD EPYC).", "r²SCAN single point (36 atoms, 98 k-points, spin-polarised): 2.7 min on 16 vCPUs (AMD EPYC).", "Together these used 84 vCPU-minutes."]}}